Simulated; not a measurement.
{"formula": "Mg(NH3)2Cl2", "space_group": "C2/m", "property": "point defect", "of": {"defect": "O on N's site"}, "method": {"name": "HSE06 supercell at one k-point, with the atoms held where r²SCAN+rVV10 left them after a search in PBEsol, and corrected for its size", "program": "VASP 6.6.1, with our DFT code for the band gap and the permittivities, and pydefect 0.10.1 for the correction"}, "notes": ["Charges from +1 to −1 were calculated, in a supercell of 88 atoms whose images lie 10.9 Å apart. There, at one mean-value k-point, away from Γ, VASP relaxed twelve defect structures with PBEsol, and then, with r²SCAN+rVV10, the best at each charge that the defect held. A relaxation stops, often at its first step in the second functional, once it is predicted to gain under 4 meV more in the first or 8 meV in the second, and that gain is counted. One that runs out of steps may have up to 50 meV left. The size correction (after Kumagai and Oba) uses a static permittivity of 4.0 to 5.5 by axis.", "Only the nearest neighbours are listed, so longer bonds may be left out.", "The remaining notes are on the crystal's structure and ground state.", "The gap in r²SCAN+rVV10 is typically 20 to 30% too narrow, by our tests."], "caution": "Some of these results are doubtful; see the notes after them.", "values": {"host_band_gap_eV": 6.37, "stable_charges": [1, -1], "transition_levels": [{"charges": "+1/-1", "above_valence_band_eV": 3.67, "below_conduction_band_eV": 2.71}]}, "structure": {"cell": {"a": 8.066, "b": 8.049, "c": 3.724, "beta": 90.97}, "sites": [["Mg", "2a", 0, 0, 0], ["N", "4i", 0.2654, 0, 0.0079], ["H", "4i", 0.316, 0, 0.7599], ["H", "8j", 0.1851, 0.3989, 0.8645], ["Cl", "4h", 0, 0.2162, 0.5]], "relaxed_in": "r²SCAN+rVV10", "starting_structure": "a calculated one from the Materials Project"}, "ground_state": {"method": "r²SCAN+rVV10", "program": "our DFT code", "energy_above_hull_meV_per_atom": 0, "magnetic_order": "none"}, "notes_on_the_results": {"notes": ["The perfect crystal gains by a distortion that a defect or a carrier set off in another calculation, so it is probably unstable at 0 K, and these numbers are for the undistorted form.", "VASP then ran HSE06 on three of the defect's structures and on the perfect cell, with the atoms held. Those are the states that were stable in r²SCAN or might become so, and the hybrid hasn't tested any other charge. The valence-band top is the perfect cell's highest level, moved by r²SCAN's step from its k-point to the true top, and the gap of 6.4 eV is HSE06's by our DFT code.", "As the Fermi level rises through the gap, the defect's charge goes from +1 to −1. (+1/−1) lies 3.67 eV above the valence-band top and 2.71 eV below the conduction-band bottom. It takes more than one electron at once (negative U), and there the charge 0 lies 0.73 eV higher.", "Counting from the valence-band top, the study from r²SCAN+rVV10's energies, in the same gap, has (+1/−1) at 3.53 eV.", "At a charge of +1, it has 3 H at 1.00 to 1.04 Å, where N had 3 H at 1.02 Å, and lies 0.6 Å off the site, and 3 H atoms have moved 0.6 to 0.8 Å off their sites. At a charge of −1, it has 1 H at 0.96 Å, where N had 3 H at 1.02 Å (of which 2 H are now 1.96 to 2.67 Å away), and lies 0.8 Å off the site, and one H atom has moved 1.5 Å off its site.", "At a charge of +1 and −1 at least one starting structure didn't settle, or rearranged the whole cell, and is left out.", "HSE06 often makes so wide a gap too narrow, by a few tenths of an eV or, in the widest, by over 2 eV, so levels may lie further from one edge or both than is given, and one just inside the true gap may be missed.", "The remaining notes are on the crystal's structure and ground state.", "The crystal's relaxation began in space group C2 with 11 atoms in the primitive cell, and ended within 0.03 Å of the higher symmetry of space group C2/m."], "on_the_method": {"known_error": "Twenty donors' levels were 0.13 eV from measured ones on average, but the eight deeper than 0.1 eV were 0.3 off and the worst 1.2."}}, "run_times": {"this_property": ["Our DFT code, r²SCAN single point, 2 runs (11 atoms): 6 s (72 k-points) and 12 s (320 k-points) on 4 vCPUs (Intel Xeon).", "Our DFT code, r²SCAN single point with band energies, 3 runs (11 atoms): from 7 s (72 k-points, bands at 5 k-points) to 11 s (72 k-points, bands at 151 k-points) on 4 vCPUs (Intel Xeon), summing to 27 s.", "Our DFT code, HSE06 single point (11 atoms, 54 k-points): 15 s on 16 vCPUs (Intel Xeon).", "Our DFT code, r²SCAN DFPT Γ-point phonons, permittivity and Born charges with their ground state (11 atoms, 72 k-points, further k-points of its own for the field's response): 19 s on 16 vCPUs (Intel Xeon).", "pydefect, finite-size charge corrections, 15 runs: 2 to 5 s each on 4 vCPUs, summing to 40 s.", "Its runs, timed or not, include those on the perfect crystal, and the semilocal search for the defect's structures."]}}